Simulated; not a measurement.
{"formula": "LuCuB5O10", "space_group": "Ibam", "property": "electric field gradients and quadrupole couplings", "method": {"name": "r²SCAN+U (U = 3 eV on Cu)", "program": "dft", "known_error": "In our tests on 74 crystals, none a known magnet or with a U, 83 quadrupole couplings lay typically 10% from the measured ones, but small ones can be far off, and in four salts with nearly degenerate d orbitals Fe's Mössbauer splittings were mostly 1.6 to 3 times too large."}, "notes": ["The gradients are for atoms at rest. Vzz is the tensor's principal value of largest size. A coupling is the size of eQVzz/h, for the isotope's tabulated quadrupole moment Q (Stone, IAEA, INDC(NDS)-0833, 2021). A site's number counts its element's sites in the structure's order.", "Spin–orbit coupling is left out, which can move the gradients at and beside Lu. In our tests it moved some heavy elements' by next to nothing, and Bi's in Bi₂Se₃ by over half.", "The gradients are those of the magnetic state, whose order, uneven filling of the orbitals or slight distortion can give a site a gradient or an asymmetry that the structure's symmetry forbids. Where it makes a site's atoms differ, the largest is given. An NQR line leaves out the hyperfine field of that order, which would split it.", "The remaining notes are on the crystal's structure and ground state.", "In our tests on ten oxides and oxychlorides of divalent Cu, the gap in r²SCAN with a U missed measured ones by 0.4 eV on average, and was from 1.0 too narrow to 0.4 too wide.", "r²SCAN+U can choose the wrong magnetic order, or give one to a crystal that really has none."], "caution": "Some of these results are doubtful; see the notes after them.", "structure": {"cell": {"a": 6.167, "b": 8.48, "c": 12.6}, "sites": [["Lu", "4a", 0, 0, 0.25], ["Cu", "4c", 0, 0, 0], ["B", "4b", 0.5, 0, 0.25], ["B", "16k", 0.1181, 0.3078, 0.0993], ["O", "8j", 0.1499, 0.3745, 0], ["O", "16k", 0.0643, 0.1555, 0.1121], ["O", "16k", 0.1512, 0.4054, 0.1862]], "relaxed_in": "r²SCAN+U (U = 3 eV on Cu)", "starting_structure": "a measured one from the Crystallography Open Database"}, "values": {"sites": {"Lu": {"Vzz_1e21_V_per_m2": -23.2, "asymmetry": 0.5, "isotope": "175Lu", "quadrupole_coupling_size_MHz": 1956, "highest_NQR_line_MHz": 408}, "Cu": {"Vzz_1e21_V_per_m2": -18.2, "asymmetry": 0.13, "Vzz_axis": "at 89° to its shortest bond (to O)", "isotope": "63Cu", "quadrupole_coupling_size_MHz": 96.9, "highest_NQR_line_MHz": 48.6}, "B1": {"Vzz_1e21_V_per_m2": 0.139, "asymmetry": 0.34, "isotope": "11B", "quadrupole_coupling_size_MHz": 0.136, "highest_NQR_line_MHz": 0.069}, "B2": {"Vzz_1e21_V_per_m2": 2.71, "asymmetry": 0.19, "isotope": "11B", "quadrupole_coupling_size_MHz": 2.66, "highest_NQR_line_MHz": 1.34}, "O1": {"Vzz_1e21_V_per_m2": 8.79, "asymmetry": 0.66, "isotope": "17O", "quadrupole_coupling_size_MHz": 5.44, "highest_NQR_line_MHz": 1.52}, "O2": {"Vzz_1e21_V_per_m2": 5.78, "asymmetry": 0.33, "isotope": "17O", "quadrupole_coupling_size_MHz": 3.58, "highest_NQR_line_MHz": 1.05}, "O3": {"Vzz_1e21_V_per_m2": -10.4, "asymmetry": 0.89, "isotope": "17O", "quadrupole_coupling_size_MHz": 6.46, "highest_NQR_line_MHz": 1.74}}}, "ground_state": {"method": "r²SCAN+U", "program": "dft", "energy_above_hull_meV_per_atom": 20, "magnetic_order": "ferromagnetic", "kind_of_order_is_decided_in_this_method": false}, "notes_on_the_results": {"notes": ["Among the atoms of Cu, Vzz lies along 2 different directions.", "By Löwdin's projections, Cu's d orbitals hold 9.25 electrons, and dxy + dx²−y² − (dxz + dyz)/2 − dz² is −0.69, with z along the axis of Vzz. These counts move charge from anions to cations, so they compare only between sites with like neighbours, and to about 0.03 electron. A positive imbalance makes Vzz more positive, but uneven p orbitals, which aren't counted, often outweigh it.", "Where the asymmetry is near 1, Vzz's sign and axis say little.", "The remaining notes are on the crystal's structure and ground state.", "The crystal's relaxation began in space group Iba2 with 34 atoms in the primitive cell, and ended within 0.03 Å of the higher symmetry of space group Ibam.", "The magnetic order is undecided, since the lowest states are too close to rank with confidence.", "The gap depends on the order: in r²SCAN+U and on the same k-points, another state, with opposed spins and no net moment, has a gap that is 0.09 eV wider.", "The electrons with a U may settle in several states, and this is the lowest that a search found in this cell."]}, "run_times": {"this_property": ["r²SCAN+U single point with electric field gradients (34 atoms, 135 k-points, spin-polarised): 84 s on 16 vCPUs (Intel Xeon).", "r²SCAN+U single point (34 atoms, 135 k-points, spin-polarised): 57 s on 16 vCPUs (AMD EPYC).", "Together these used 38 vCPU-minutes."]}}